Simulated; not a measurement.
{"formula": "Bi2MgO4", "space_group": "C2/m", "property": "band gap under pressure", "method": {"name": "r²SCAN, from cells of slightly less and more volume with the shape and atoms relaxed, at 0 K", "program": "dft", "known_error": "In our tests of r²SCAN on nine mostly stiff crystals without moments, the gap's dE/d ln V was on average 1.0 eV from the measured one and its dE/dP 7 meV per GPa, though a soft crystal's error per GPa can be many times that."}, "notes": ["The slopes leave out spin–orbit coupling, which can change them."], "caution": "Some of these results are doubtful; see the notes after them.", "values": {"gap_slope_with_pressure_meV_per_GPa": -22.5, "gap_slope_with_log_volume_eV": 1.27, "least_direct_gap_slope_with_log_volume_eV": null, "hydrostatic_bulk_modulus_GPa": 56.5}, "structure": {"cell": {"a": 10.306, "b": 3.365, "c": 6.701, "beta": 115.17}, "sites": [["Bi", "4i", 0.2051, 0, 0.2265], ["Mg", "2c", 0, 0, 0.5], ["O", "4i", 0.1679, 0, 0.8056], ["O", "4i", 0.3779, 0, 0.5502]], "relaxed_in": "r²SCAN", "starting_structure": "a calculated one from the Materials Project"}, "ground_state": {"method": "r²SCAN", "program": "dft", "energy_above_hull_meV_per_atom": 49, "band_gap_eV": 2.57, "band_gap_with_spin_orbit_eV": 2.49, "magnetic_order": "none"}, "notes_on_the_results": {"notes": ["With 2% less and more volume (steps of 0.02 in ln V), and the shape and atoms relaxed, the pressure changes by +1.22 and −1.04 GPa, which is a bulk modulus of 56.5 GPa. Each 1% of volume changes a by 0.37%, b by 0.17% and c by 0.37%, and the angles too.", "The r²SCAN gap changes by −25 meV when squeezed and by +26 meV when stretched, so dE/d ln V is 1.27 eV and dE/dP is −22.5 meV per GPa.", "The least direct gap changes by +36 meV when squeezed and by −27 meV when stretched. Those make no single slope. The squeezed side alone gives a dE/d ln V of −1.78 eV and the stretched side −1.36, and neither counts as a result.", "The remaining notes are on the crystal's structure and ground state.", "The crystal's relaxation began in space group C2/m with 14 atoms in the primitive cell, and ended within 0.03 Å of a smaller cell in that group.", "Another structure of this formula, one built by analogy with a form of MgSb₂O₄, in space group P4_2/mbc, lies 39 meV per atom below the crystal.", "Without spin–orbit coupling, a wide gap in r²SCAN of an oxide of Bi is typically within about 10% of the measured edge of absorption."]}, "run_times": {"this_property": ["r²SCAN relaxation in a fixed cell, 9 runs (7 atoms, 450 k-points): from 7 s (1 step) to 14 s (4 steps) on 16 vCPUs (AMD EPYC), summing to 90 s.", "r²SCAN single point with band energies, 3 runs (7 atoms, 108 k-points): from 9 s (bands at 88 k-points) to 11 s (bands at 92 k-points) on 4 vCPUs (AMD EPYC), summing to 30 s.", "Together these used 26 vCPU-minutes."]}}